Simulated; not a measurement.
{"formula": "InBi4", "space_group": "C2/m", "property": "orbital make-up of the electronic states", "method": {"name": "r²SCAN+rVV10, with Löwdin's projections of the states", "program": "our DFT code", "known_error": "In our tests on 61 crystals, our DFT code and VASP agreed within 0.05 eV on a centre and 1 point on a share nine times in ten, but another choice of orbitals often changes a share by 10 to 60% of itself, and typically moves a centre by 0.1 eV, or by 0.3 for an early metal's d and 0.7 for a metal's p."}, "notes": ["Our DFT code projects the states on free atoms' orbitals, made orthogonal by Löwdin's method, and our own script averages over energy, so counts and shares are approximate.", "A shell's centre is the mean energy of the middle 80% of its filled states, over all its element's atoms, and its marks are the means around their 10% and 90% points. Its count includes its share of the bonds, so a formally empty shell has one too.", "Energies are from the Fermi level, and states are counted down to −17 eV. A shell may have gaps between its marks, so its centre is a mean and needn't be a level. Weight in a distant band can pull a mark far out, and the centre too.", "Densities of states are of both spins, and are converged to about 5%, except beside narrow peaks and in dips. Those at the Fermi level are averaged over about 0.1 eV, so beside a steep edge they take in its tail.", "The rest of the states lies in shells that aren't named, such as most elements' outer s, or in no orbital, as between the atoms.", "These states are calculated without spin–orbit coupling, which would split Bi 6p and In 5p."], "caution": "The crystal's structure or ground state is in some doubt; see the notes after the results.", "values": {"filled_shells": {"In 5s": {"electrons_per_atom": 1.4, "centre_eV": -4.82, "lower_mark_eV": -8.0, "upper_mark_eV": -1.2}, "In 5p": {"electrons_per_atom": 1.7, "centre_eV": null, "lower_mark_eV": null, "upper_mark_eV": -0.6}, "Bi 6s": {"electrons_per_atom": 1.9, "centre_eV": -10.88, "lower_mark_eV": -12.7, "upper_mark_eV": -6.1}, "Bi 6p": {"electrons_per_atom": 3.1, "centre_eV": -2.7, "lower_mark_eV": -7.0, "upper_mark_eV": -0.7}}, "states_at_the_fermi_level_per_eV_per_atom": 0.51, "mean_states_per_eV_per_atom_in_ranges_from_the_fermi_level": {"−1.5 to 0 eV": 0.53, "−0.3 to 0 eV": 0.44, "0 to 0.3 eV": 0.48, "0 to 1.5 eV": 0.51}, "shares_at_the_fermi_level_percent": {"Bi 6p": 74, "In 5p": 12, "Bi 6s": 7, "In 5s": 5, "the rest": 2}, "states_at_the_fermi_level_per_eV_per_atom_of_its_element": {"In 5s": 0.11, "In 5p": 0.31, "Bi 6s": 0.044, "Bi 6p": 0.47}}, "structure": {"cell": {"a": 6.491, "b": 9.763, "c": 10.959, "beta": 104.56}, "sites": [["In", "4g", 0, 0.1924, 0], ["Bi", "4i", 0.2567, 0, 0.5093], ["Bi", "4i", 0.2964, 0, 0.8929], ["Bi", "8j", 0.175, 0.2456, 0.2998]], "relaxed_in": "r²SCAN+rVV10", "starting_structure": "a calculated one from the Alexandria database"}, "ground_state": {"method": "r²SCAN+rVV10", "program": "our DFT code", "energy_above_hull_meV_per_atom": 105, "magnetic_order": "none"}, "notes_on_the_results": {"notes": ["Part of In 5p lies far down, among the s bands, which pull its lower mark down to −11.8 eV, and can pull its centre too, which comes out at −3.98 eV, so neither is given as a value.", "Within 1.5 eV of the Fermi level the density of states, per eV and atom and averaged over about 0.1 eV, is highest (0.66) at −1.25 eV. Within 1.5 eV of the Fermi level it is lowest (0.44) at −0.20 eV.", "The remaining notes are on the crystal's structure and ground state.", "The crystal's relaxation moved far from the starting structure."]}, "run_times": {"this_property": ["Our DFT code, r²SCAN+rVV10 single point with density of states (10 atoms, 196 k-points, 1,183-point k-mesh for the density of states): 49 s on 16 vCPUs (AMD EPYC)."]}}